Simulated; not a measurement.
{"formula": "Ir3Si5", "space_group": "P2_1/c", "property": "point defect", "of": {"defect": "As on Si's site", "site": ["Si", "4e", 0.4473, 0.2197, 0.3066]}, "method": {"name": "HSE06 supercell at one k-point, with the atoms held where r²SCAN left them after a search in PBEsol, and corrected for its size", "program": "VASP 6.6.1, with our DFT code for the band gap and the permittivities, and pydefect 0.10.1 for the correction", "known_error": "Twenty donors' levels were 0.13 eV from measured ones on average, but the eight deeper than 0.1 eV were 0.3 off and the worst 1.2."}, "notes": ["Only the nearest neighbours are listed, so longer bonds may be left out.", "The remaining notes are on the crystal's structure and ground state.", "In an intermetallic compound, boride, carbide or silicide of a transition metal, the gap in r²SCAN can be too wide as well as too narrow."], "caution": "Some of these results are doubtful; see the notes after them.", "structure": {"cell": {"a": 6.427, "b": 14.223, "c": 11.563, "beta": 116.51}, "sites": [["Ir", "4e", 0.0491, 0.2475, 0.2557], ["Ir", "4e", 0.0801, 0.5432, 0.2725], ["Ir", "4e", 0.2332, 0.6642, 0.9941], ["Ir", "4e", 0.236, 0.6662, 0.6329], ["Ir", "4e", 0.4283, 0.0983, 0.1111], ["Ir", "4e", 0.4324, 0.0933, 0.6033], ["Si", "4e", 0.0482, 0.1495, 0.0912], ["Si", "4e", 0.0732, 0.1573, 0.4316], ["Si", "4e", 0.1339, 0.1094, 0.6716], ["Si", "4e", 0.1387, 0.1133, 0.8912], ["Si", "4e", 0.2569, 0.5105, 0.924], ["Si", "4e", 0.2587, 0.5123, 0.7052], ["Si", "4e", 0.328, 0.5566, 0.165], ["Si", "4e", 0.3507, 0.5627, 0.5086], ["Si", "4e", 0.3827, 0.7482, 0.8562], ["Si", "4e", 0.4473, 0.2197, 0.3066]], "relaxed_in": "r²SCAN", "starting_structure": "a calculated one from the Materials Project"}, "values": {"host_band_gap_eV": 1.5, "stable_charges": null, "transition_levels": null}, "ground_state": {"method": "r²SCAN", "program": "our DFT code", "energy_above_hull_meV_per_atom": 0, "magnetic_order": "none"}, "notes_on_the_results": {"notes": ["Charges from +1 to −3 were calculated, in a supercell of 128 atoms whose images lie 11.6 Å apart. There, at one mean-value k-point, away from Γ, VASP relaxed 19 defect structures with PBEsol, and then, with r²SCAN, the best at each charge that the defect held. A relaxation stops, often at its first step in the second functional, once it is predicted to gain under 4 meV more in the first or 8 meV in the second, and that gain is counted. One that runs out of steps may have up to 50 meV left. The size correction (after Kumagai and Oba) uses a static permittivity of 29 to 33 by axis. Of three sites it is on the one that is lowest at a charge of +1, by 0.50 and 0.86 eV in PBEsol. Its other charges were started only there, and on another site its levels may differ. Of the ten sites that Si has, only three were calculated.", "VASP then ran HSE06 on three of the defect's structures and on the perfect cell, with the atoms held. Those are the states that were stable in r²SCAN or might become so, and the hybrid hasn't tested any other charge. The valence-band top is the perfect cell's highest level, moved by r²SCAN's step from its k-point to the true top, and the gap of 1.5 eV is HSE06's by our DFT code. These values leave out spin–orbit coupling, which narrows the ground state's gap by 0.06 eV.", "A carrier is widely spread in the hybrid. In so small a cell its exchange with itself and the size correction then make its level too deep, so that isn't settled.", "A charge of −1 or −2 isn't counted, since its last carriers are probably the band's own, which only so small a cell holds near the defect.", "As the Fermi level rises through the gap, the defect's charge seems to go from +1 to −1, then −2. (+1/−1) isn't settled: at a charge of 0, the search for a trapped electron found only one that is spread over many atoms, whose depth this method can't give. The charge of −1 may not be stable at all, since the state at a charge of 0 may lie lower. (−1/−2) isn't settled, and came out 1.36 eV above the valence-band top and 0.14 eV below the conduction-band bottom.", "Counting from the valence-band top, the study from r²SCAN's energies, in the same gap, has (+1/−1) unsettled at 1.26 eV. Not all of that study's levels are settled.", "At a charge of +1, it has 4 Ir at 2.44 to 2.75 Å and 3 Si at 2.64 to 2.89 Å, where Si had 4 Ir at 2.39 to 2.80 Å and 3 Si at 2.60 to 2.84 Å. At a charge of −1, it has 4 Ir at 2.46 to 2.95 Å and 3 Si at 2.57 to 2.93 Å, where Si had 4 Ir at 2.39 to 2.80 Å and 3 Si at 2.60 to 2.84 Å. At a charge of −2, with one unpaired electron and 40% of the atoms' spin on five Ir and one As, it has 4 Ir at 2.45 to 2.93 Å and 3 Si at 2.54 to 2.96 Å, where Si had 4 Ir at 2.39 to 2.80 Å and 3 Si at 2.60 to 2.84 Å.", "At a charge of −1 and −2 a carrier has a wide orbital, which in so small a cell gains up to 0.07 eV too much by exchange with itself, so it may be bound that much less.", "This method has missed carriers that trap themselves on low-spin Co in its oxides, so it may miss one on Ir here, and a level near a band edge may in truth be deeper. That near the conduction-band bottom, and at so high a charge, (−1/−2) may not lie in the gap at all, given the error of the correction for the cell's size.", "These further numbers aren't settled. By HSE06's own states, at +1, −1 and −2, (+1/−1) lies 0.36 eV below the conduction-band bottom. The energy of so spread an electron depends on the cell. At its one k-point, the perfect crystal's lowest empty level lies 0.09 eV above the conduction-band bottom, and the electron gains up to 0.07 eV by exchange with itself."]}, "run_times": {"this_property": ["Our DFT code, r²SCAN single point (64 atoms, 12 k-points): 14 s on 16 vCPUs (AMD EPYC).", "Our DFT code, HSE06 single point with band energies (64 atoms, 6 k-points, bands at 3 k-points): 5.0 min on 32 vCPUs (AMD EPYC).", "Our DFT code, r²SCAN single point with band energies (64 atoms, 24 k-points, bands at 4 k-points): 25 s on 16 vCPUs (AMD EPYC).", "Our DFT code, r²SCAN DFPT Γ-point phonons, permittivity and Born charges with their ground state (64 atoms, 36 k-points, further k-points of its own for the field's response): 37 min on 16 vCPUs (AMD EPYC).", "pydefect, finite-size charge corrections, 24 runs: 2 to 3 s each on 4 vCPUs, summing to 53 s.", "Its runs, timed or not, include those on the perfect crystal, and the semilocal search for the defect's structures."]}}